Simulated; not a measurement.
{"formula": "WOCl4", "space_group": "I4", "property": "the electronic and static permittivities, Born charges and optical vibrations at Γ", "method": {"name": "the dielectric response, starting from the crystal as relaxed in HSE06+D3", "program": "our DFT code", "run_in": "HSE06+D3", "by_quantity": ["birefringence: HSE06+D3, of the electrons alone, at long wavelengths; in size", "refractive index: HSE06+D3, of the electrons alone, at long wavelengths"], "in_general": "Perturbation theory gives the electronic permittivity and, except in most magnets, the Born charges. Where it can't take the ground state's functional, another stands in. Harmonic vibrations give the ions' part. Against measurements, r²SCAN's electronic permittivity was typically 5% off (HSE06's 2%), at worst 31% high or 66% low, and the top frequency 3%. Across 120 crystals, r²SCAN's static permittivity was typically 4% off below 20, and 21% above. Our DFT code gives the electrons' response and force constants. A repeat uses VASP. Our own scripts take slopes where runs give only forces or Berry phases, impose symmetry and sum rules, find the modes, and apply Gonze and Lee's formulas.", "caveats": ["Our DFT code calculated the response to a field and the vibrations at Γ by perturbation theory in HSE06+D3, for the relaxed crystal. The force constants come from a coarser k-mesh than usual, and are corrected by the change that r²SCAN shows between the two. The field's k-mesh was a little too coarse. So the response is corrected by two thirds of the change that r²SCAN shows from that mesh to a converged one, since HSE06's electronic permittivity changed by about that share in our tests.", "Those differ slightly, which adds to the error of any difference between the runs, and can by itself fail a check."]}, "caution": "Some of these results are doubtful; see the notes after them.", "values": {"electronic_permittivity": 3.77, "static_permittivity": 5.5, "refractive_index": 1.941, "birefringence": 0.125, "lowest_optical_vibration_at_Γ_in_cm⁻¹": 79, "highest_vibration_at_Γ_without_the_longitudinal_shift_in_cm⁻¹": 868, "highest_vibration_at_Γ_with_the_longitudinal_shift_in_cm⁻¹": 961}, "structure": {"cell": {"a": 8.405, "c": 3.921}, "sites": [["W", "2a", 0, 0, 0], ["O", "2a", 0, 0, 0.4367], ["Cl", "8c", 0.0679, 0.7402, 0.9197]], "relaxed_in": "HSE06+D3", "starting_structure": "a measured one from the Crystallography Open Database"}, "notes_on_the_results": {"notes": ["Our DFT code calculated the response to a field and the vibrations at Γ by perturbation theory in HSE06+D3, for the relaxed crystal. The force constants come from a coarser k-mesh than usual, and are corrected by the change that r²SCAN shows between the two. The field's k-mesh was a little too coarse. So the response is corrected by two thirds of the change that r²SCAN shows from that mesh to a converged one, since HSE06's electronic permittivity changed by about that share in our tests. Uncorrected, its mean is 3.74.", "Electronic permittivity ε∞, with the ions held: 3.93 in the plane of a and b and 3.45 along c, with a mean of 3.77. Well below the gap and above the vibrations, the mean gives a refractive index of 1.941, and the birefringence is 0.125, with the lower index for a field along c.", "Born charges in e, as means over directions: W +5.88, O −2.01 (principal values −4.85, −0.60 and −0.60), Cl −0.97 (principal values −2.17, −0.47 and −0.26). For a shift and a field along c they are +5.97, −4.85 and −0.28.", "Static permittivity, with the ions free and the cell held: 5.90 in the plane of a and b and 4.62 along c, with a mean of 5.47. Of the 1.71 that the ions add to the mean, 0.45 comes from the vibration at 370 cm⁻¹ (kinetic energy 76% Cl, 13% O and 11% W), 0.38 from that at 339 cm⁻¹ (77% O and 18% W) and 0.34 from that at 143 cm⁻¹ (87% Cl and 11% W). The lowest vibration that adds 0.1 or more is at 129 cm⁻¹ (90% Cl), and adds 0.14. The polar vibrations' mean frequency, weighted by what each adds and taken over inverse squares, is 216 cm⁻¹.", "Optical vibrations at Γ, without the longitudinal shift, in cm⁻¹: 79*, 114, 129* (×2), 143* (×2), 172*, 223, 331, 339* (×2), 370* (×2), 411*, 868*. Those marked * are infrared-active. The lowest one's kinetic energy is 100% Cl, and the highest one's 94% O. With the field that a long polar wave brings, the highest frequency in any direction is 961 cm⁻¹."], "on_the_method": {"caveats": ["D3's coefficients change steeply with this crystal's size, which may have given it a false cell, energy, modulus or magnetic order."]}}, "run_times": {"this_calculation": ["Our DFT code, HSE06+D3 DFPT Γ-point phonons with their ground state (6 atoms, 81 k-points): 80 s on 16 vCPUs (AMD EPYC).", "Our DFT code, r²SCAN DFPT Γ-point phonons with their ground state, 2 runs (6 atoms): 6 s (81 k-points) and 9 s (160 k-points) on 16 vCPUs (AMD EPYC).", "Our DFT code, HSE06 single point (6 atoms, 45 k-points): 6 s on 16 vCPUs (AMD EPYC).", "Our DFT code, HSE06 DFPT permittivity and Born charges with their ground state (6 atoms, 45 k-points): 5.8 min on 16 vCPUs (AMD EPYC).", "Our DFT code, r²SCAN DFPT permittivity and Born charges with their ground state (6 atoms, 45 k-points): 51 s on 4 vCPUs (Intel Xeon).", "Our DFT code, r²SCAN DFPT permittivity and Born charges with their ground state (6 atoms, 160 k-points, further k-points of its own for the field's response): 5 s on 16 vCPUs (AMD EPYC).", "Together these used 2.1 vCPU-hours."]}}